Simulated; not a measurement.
{"formula": "SrRu2O6", "space_group": "P6_3/mcm", "property": "effective masses", "method": {"name": "r²SCAN without spin–orbit coupling or phonons, as the bare bands' conductivity masses, averaged over each edge's carriers at 300 K", "program": "The DFT code and BoltzTraP2 26.3.1", "known_error": "We have no test on magnets or on bands as narrow as its electrons', whose masses depend strongly on the functional, and whose real carriers often hop as small polarons."}, "notes": ["A carrier's mass is the harmonic mean over directions.", "The distance to the next band is the least at one k-point, among the states within 0.1 eV of the edge.", "The moments are held in their order, which a real crystal may have lost at 300 K. Another order, even of nearly the same energy, can halve or double a heavy mass.", "The remaining notes are on the crystal's structure and ground state.", "r²SCAN can choose the wrong magnetic order, or give one to a crystal that really has none."], "caution": "Some of these results are doubtful; see the notes after them.", "values": {"electron_mass_mₑ": 4.7, "electron_masses_by_direction_mₑ": {"in the ab plane": 16, "along c": 1.9}, "electron_density_of_states_mass_mₑ": 5.8, "effective_density_of_conduction_states_at_300_K_per_cm3": 3.5e+20, "conduction_bottom_at": "Γ", "distance_to_the_next_conduction_band_of_its_spin_eV": 0.13, "hole_mass_mₑ": 1.8, "hole_masses_by_direction_mₑ": {"in the ab plane": 1.2, "along c": 28}, "hole_density_of_states_mass_mₑ": 4.8, "effective_density_of_valence_states_at_300_K_per_cm3": 2.6e+20, "valence_top_at": "K", "distance_to_the_next_valence_band_of_its_spin_eV": 0.0}, "structure": {"cell": {"a": 5.203, "c": 10.598}, "sites": [["Sr", "2a", 0, 0, 0.25], ["Ru", "4d", "1/3", "2/3", 0], ["O", "12k", 0.3779, 0, 0.0994]], "relaxed_in": "r²SCAN", "starting_structure": "a calculated one from the Open Quantum Materials Database"}, "ground_state": {"method": "r²SCAN", "program": "dft", "energy_above_hull_meV_per_atom": 0, "magnetic_order": "antiferromagnetic"}, "notes_on_the_results": {"notes": ["The gap of these bands, 1.06 eV, is well under HSE06's, 2.34, so their edges may be other states than the real ones, or have other shapes.", "The remaining notes are on the crystal's structure and ground state.", "Without a U, the gap in r²SCAN of a compound with moments on an open d shell can be several times too narrow.", "The ground state leaves out spin–orbit coupling, which is strong on Ru, and can change or remove the moments, and with them the order and any gap."]}, "run_times": {"this_property": ["r²SCAN single point with band energies, 5 runs (18 atoms, 196 k-points, spin-polarised): from 17 s (bands at 30 k-points) to 60 s (bands at 320 k-points) on 16 vCPUs (AMD EPYC), summing to 2.9 min.", "BoltzTraP2, band interpolation and Boltzmann transport (18 atoms, 20 bands, 312 irreducible k-points): 7 s on 4 vCPUs (AMD EPYC).", "Together these used 46 vCPU-minutes."]}}